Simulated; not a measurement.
{"formula": "Sr2Mg4GaSn3", "space_group": "P-4m2", "property": "plasma frequency and Fermi velocity", "method": {"name": "r²SCAN", "program": "The DFT code and BoltzTraP2 26.3.1", "known_error": "In our tests on 28 metals, its plasma frequencies missed the measured ones by 13% in the median and were mostly too high, most of all in the magnets Fe and FeSn, at 1.7 and 2.6 times the measured."}, "notes": ["BoltzTraP2 interpolated the bands from 1276 irreducible k-points. The sums over the Fermi surface are at 300 K, without spin–orbit coupling. The plasma frequency is Drude's, unscreened. All electrons are taken to have one mean free path λ, which isn't calculated. Correlations that make electrons heavier are left out."], "values": {"plasma_frequency_eV": 3.87, "rms_fermi_velocity_1e5_m_per_s": 7.19, "resistivity_times_mean_free_path_1e-16_ohm_m2": 26.7, "lowest_plasma_frequency_eV": 1.0, "highest_plasma_frequency_eV": 4.68, "resistivity_times_mean_free_path_along_best_axis_1e-16_ohm_m2": 18.5, "resistivity_times_mean_free_path_along_worst_axis_1e-16_ohm_m2": 219}, "structure": {"cell": {"a": 4.702, "c": 12.209}, "sites": [["Sr", "2g", 0, 0.5, 0.2578], ["Mg", "1a", 0, 0, 0], ["Mg", "1b", 0.5, 0.5, 0], ["Mg", "2g", 0, 0.5, 0.6301], ["Ga", "1c", 0.5, 0.5, 0.5], ["Sn", "1d", 0, 0, 0.5], ["Sn", "2g", 0, 0.5, 0.8585]], "relaxed_in": "r²SCAN", "starting_structure": "a calculated one from the Alexandria database"}, "ground_state": {"method": "r²SCAN", "program": "dft", "energy_above_hull_meV_per_atom": 42, "magnetic_order": "none"}, "notes_on_the_results": {"notes": ["The plasma frequency is 4.68 eV in the ab plane and 1.00 along c, with a root mean square of 3.87. On their own k-mesh, these sums have 0.30 states per eV and atom at the Fermi level.", "The resistivity times λ is 18.5 × 10⁻¹⁶ Ω m² in the ab plane and 219 along c, with a harmonic mean of 26.7."]}, "run_times": {"this_property": ["r²SCAN single point with band energies (10 atoms, 196 k-points, bands at 40 k-points): 21 s on 4 vCPUs (AMD EPYC).", "r²SCAN single point with band energies, 8 runs (10 atoms, 196 k-points): from 12 s (bands at 90 k-points) to 48 s (bands at 1,276 k-points) on 16 vCPUs (AMD EPYC), summing to 3.5 min.", "BoltzTraP2, band interpolation and Boltzmann transport, 5 runs (10 atoms): from 2 s (3 bands, 40 irreducible k-points) to 15 s (5 bands, 1,276 irreducible k-points) on 4 vCPUs (AMD EPYC), summing to 30 s.", "Together these used 59 vCPU-minutes."]}}